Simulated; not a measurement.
{"material": "amorphous Si₃₅H₂₉C₂₄N₁₂ at 2.510 g/cm³", "family": "covalent amorphous films", "design": {"base": "Si", "second": "H", "second_percent": 29, "third": "C", "third_percent": 24, "fourth": "N", "fourth_percent": 12, "packing": 103}, "nominal_atomic_percent": {"C": 24.0, "H": 29.0, "N": 12.0, "Si": 35.0}, "method": "One cell of this glass, which learned potentials quenched from the melt and DFT then relaxed. One cell's values scatter about the glass's. Springs hindered gas molecules from forming while it was hot, and where there is Si they also hinder any O from bonding to C or H. The density is an input. So fast a quench leaves far more dangling bonds than a real film has, and the composition may really crystallise or unmix. VASP then calculated the cells in r²SCAN+rVV10 at one k-point, without spin. A cell counts as relaxed if no force is over 0.15 eV/Å. A learned potential proposes how the ions follow a strain or a field, and directions in which it slides are pinned. That can leave one cell's modulus a fifth too high. The moduli are Voigt's averages, an upper bound. Neighbours are counted within 0.4 Å of the sum of their covalent radii but not across four-membered rings, and their means are over the atoms other than hydrogen. The mean bond length averages each kind of bond's median, and leaves out bonds to hydrogen. The formation energy is from the elements' crystals and molecules, whose runs had their own cutoff and k-meshes, with no correction. The electrons' responses are plain r²SCAN's. The spectrum is of independent electrons on a finer mesh, with the empty bands raised by HSE06's shift. The index is at 633 nm, from ε∞ in a finite field, with that spectrum's dispersion. A defect's absorption can pull a cell's index below √ε∞.", "check_against_measurements": {"summary": "Against measurements on deposited films, at their measured densities, this method's mean error, and its root-mean-square error in a change, were: Young's modulus 15% high and 31% (9 cases, and 4 with no value); index 31% high and 76% (10 cases, and 7 with no value); dielectric constant κ 4% low and 23% (13 cases, and 1 with no value). Over amorphous materials of all sorts, they were 1% high and 2% for 50 bond lengths, and 1% high and 13% for 53 coordination numbers. The index did no better than predicting no change. No formation energy or thermal conductivity was compared.", "properties": {"Young's modulus": {"bar": "missed, with an error in a change of 31%, against a bar of 22% and 143% for predicting no change", "least_change_taken_as_resolved": "37%"}, "dielectric constant κ": {"bar": "missed, with an error in a change of 23%, against a bar of 15% and 40% for predicting no change", "least_change_taken_as_resolved": "27%"}, "mean bond length": {"bar": "missed, with an error in a change of 2.7% among films, against a bar of 2% and 22% for predicting no change", "least_change_taken_as_resolved": "4%"}, "mean coordination number": {"bar": "missed, with an error in a change of 13% (15% among films), against a bar of 10% and 69% for predicting no change", "least_change_taken_as_resolved": "17%"}}, "failed": {"refractive index": "an error in a change of 76%, against a bar of 3.5% and 18% for predicting no change"}}, "atoms_in_the_cell": {"C": 29, "H": 35, "N": 15, "Si": 43}, "density_g_per_cm3": 2.51, "youngs_modulus_gpa": 190.086, "mean_coordination": 3.828, "mean_bond_length_angstrom": 1.847, "formation_energy_ev_per_atom": -0.246, "pressure_gpa": 2.21, "bulk_modulus_gpa": 113.025, "shear_modulus_gpa": 77.923, "failures": [], "structure_from_the_learned_potential": {"cubic_cell_side_angstrom": 10.602, "positions_angstrom": {"C": [[6.753, 1.414, 8.565], [7.884, 6.285, 8.905], [2.954, 2.294, 1.302], [3.454, 8.288, 7.213], [6.07, 2.018, 0.891], [7.649, 3.927, 7.303], [1.195, 0.845, 9.692], [4.502, 10.191, 3.474], [6.692, 4.466, 4.385], [10.417, 4.705, 8.077], [9.631, 1.772, 7.597], [9.579, 5.125, 3.128], [3.08, 5.063, 8.039], [8.328, 2.3, 2.877], [2.118, 9.053, 4.765], [1.928, 2.516, 7.268], [10.286, 7.74, 8.113], [8.443, 9.906, 7.23], [8.808, 6.074, 5.9], [10.132, 6.225, 0.204], [5.128, 2.26, 3.766], [5.666, 6.177, 6.647], [7.705, 7.28, 3.34], [1.789, 5.345, 2.144], [3.868, 0.498, 6.366], [8.606, 3.368, 10.171], [10.545, 3.499, 5.18], [3.257, 4.371, 4.988], [5.666, 4.236, 9.843]], "H": [[5.423, 6.461, 1.107], [5.656, 9.099, 5.543], [10.305, 9.563, 0.832], [4.518, 7.73, 4.552], [1.948, 6.627, 9.514], [8.127, 10.572, 1.309], [3.396, 5.271, 0.108], [2.764, 7.451, 7.101], [6.282, 0.968, 1.125], [7.412, 7.127, 0.861], [4.397, 10.463, 2.417], [8.786, 8.513, 10.321], [3.419, 8.045, 2.385], [2.661, 6.052, 7.858], [7.329, 10.447, 3.545], [7.896, 9.214, 6.591], [5.579, 10.077, 3.62], [9.552, 8.261, 8.757], [6.713, 7.738, 3.317], [3.25, 6.695, 3.8], [3.429, 10.534, 0.384], [8.294, 7.76, 2.559], [8.97, 0.648, 9.997], [9.265, 0.638, 5.032], [0.131, 0.433, 4.838], [0.978, 8.614, 10.085], [7.321, 8.243, 5.652], [0.477, 1.364, 10.332], [4.019, 9.397, 9.798], [7.179, 9.739, 9.908], [2.481, 6.028, 1.633], [4.82, 0.014, 6.627], [0.979, 10.385, 9.826], [9.617, 10.362, 3.112], [2.075, 8.813, 0.99]], "N": [[9.94, 8.575, 5.264], [0.987, 10.203, 7.07], [1.165, 3.855, 10.148], [1.306, 0.007, 2.537], [4.906, 6.897, 9.373], [3.991, 1.759, 9.209], [2.301, 1.578, 4.284], [7.293, 4.731, 1.58], [0.367, 7.827, 2.697], [4.892, 3.128, 6.958], [4.654, 4.31, 2.213], [5.965, 8.697, 7.99], [1.004, 6.286, 4.902], [7.173, 1.702, 5.691], [0.573, 2.814, 2.248]], "Si": [[4.205, 5.324, 9.482], [7.061, 10.101, 8.486], [0.649, 7.285, 9.626], [0.833, 9.178, 1.677], [10.176, 9.135, 6.927], [2.323, 5.599, 3.97], [2.559, 9.692, 6.473], [8.568, 1.781, 9.14], [0.1, 6.18, 2.014], [4.059, 1.03, 4.554], [10.139, 4.485, 9.948], [1.351, 0.007, 4.237], [7.68, 3.074, 1.225], [1.566, 4.046, 8.396], [5.699, 5.027, 1.056], [5.562, 2.3, 9.751], [10.179, 5.311, 4.876], [9.559, 3.477, 6.964], [1.714, 3.739, 1.201], [8.475, 7.64, 5.004], [9.38, 6.224, 7.665], [7.401, 4.478, 9.105], [6.283, 6.914, 8.319], [4.664, 2.582, 1.974], [6.939, 2.563, 4.185], [0.771, 1.151, 7.879], [7.751, 5.419, 3.089], [4.859, 4.076, 3.926], [7.163, 5.185, 6.017], [1.801, 3.003, 5.427], [9.901, 3.288, 3.308], [2.893, 1.175, 10.408], [1.764, 1.633, 2.489], [8.39, 0.419, 2.691], [8.597, 0.872, 6.29], [4.215, 4.736, 6.625], [8.484, 7.075, 10.485], [6.529, 2.519, 7.071], [3.679, 1.97, 7.512], [0.688, 7.918, 4.415], [5.108, 7.985, 6.315], [3.604, 8.631, 3.72], [4.375, 8.415, 8.801]]}}, "structure_relaxed_by_dft": {"cubic_cell_side_angstrom": 10.602, "positions_angstrom": {"C": [[6.742, 1.446, 8.607], [7.922, 6.32, 8.928], [2.961, 2.32, 1.362], [3.488, 8.303, 7.182], [6.028, 2.066, 0.936], [7.6, 3.961, 7.313], [1.196, 0.783, 9.756], [4.421, 10.28, 3.423], [6.924, 4.464, 4.382], [10.393, 4.696, 8.068], [9.595, 1.759, 7.649], [9.643, 5.134, 3.097], [3.139, 5.01, 7.866], [8.315, 2.279, 2.844], [2.112, 9.035, 4.744], [1.849, 2.466, 7.299], [10.347, 7.756, 8.155], [8.454, 9.876, 7.342], [8.864, 6.139, 5.913], [10.173, 6.238, 0.191], [5.129, 2.354, 3.869], [6.003, 6.536, 6.579], [7.741, 7.28, 3.33], [1.816, 5.364, 2.096], [3.802, 0.484, 6.36], [8.597, 3.403, 10.182], [10.329, 3.447, 5.224], [2.773, 4.073, 4.959], [5.668, 4.256, 9.855]], "H": [[5.439, 6.534, 1.036], [5.681, 9.27, 5.544], [10.386, 9.413, 0.684], [4.54, 7.784, 4.546], [1.888, 6.317, 9.327], [8.058, 10.544, 1.286], [3.39, 5.293, 10.544], [2.889, 7.409, 7.003], [6.212, 1.012, 1.187], [7.458, 7.16, 0.877], [4.195, 10.565, 2.385], [8.825, 8.536, 10.297], [3.389, 7.932, 2.474], [2.725, 5.998, 7.668], [7.254, 10.459, 3.52], [7.908, 9.125, 6.763], [5.512, 10.206, 3.471], [9.632, 8.277, 8.821], [6.731, 7.711, 3.331], [3.463, 6.364, 3.955], [3.471, 10.557, 0.437], [8.301, 7.79, 2.545], [8.93, 0.689, 10.078], [9.283, 0.575, 5.104], [0.04, 0.341, 4.788], [1.396, 8.389, 10.105], [7.43, 8.564, 5.482], [0.458, 1.246, 10.423], [3.802, 9.281, 9.871], [7.201, 9.818, 10.031], [2.54, 6.02, 1.594], [4.778, 0.045, 6.607], [1.056, 10.302, 9.863], [9.535, 10.304, 3.114], [2.162, 8.83, 1.047]], "N": [[9.991, 8.579, 5.283], [0.976, 10.219, 7.072], [1.173, 3.827, 10.129], [1.23, 0.01, 2.492], [4.95, 6.896, 9.284], [3.955, 1.783, 9.233], [2.191, 1.492, 4.303], [7.302, 4.77, 1.57], [0.376, 7.836, 2.685], [4.841, 3.019, 6.938], [4.711, 4.411, 2.319], [5.923, 8.864, 8.099], [1.014, 6.266, 4.851], [7.2, 1.694, 5.721], [0.566, 2.835, 2.277]], "Si": [[4.243, 5.323, 9.325], [7.056, 10.154, 8.598], [0.75, 7.19, 9.589], [0.863, 9.158, 1.651], [10.196, 9.132, 6.955], [2.31, 5.445, 3.948], [2.544, 9.679, 6.46], [8.546, 1.811, 9.181], [0.143, 6.184, 1.997], [3.999, 1.101, 4.575], [10.151, 4.475, 9.941], [1.283, 10.555, 4.202], [7.655, 3.097, 1.228], [1.572, 4.049, 8.347], [5.692, 5.088, 1.074], [5.533, 2.332, 9.781], [10.178, 5.307, 4.882], [9.464, 3.464, 6.982], [1.713, 3.743, 1.201], [8.491, 7.7, 5.0], [9.41, 6.251, 7.675], [7.389, 4.521, 9.103], [6.373, 7.04, 8.27], [4.662, 2.686, 2.088], [6.978, 2.577, 4.209], [0.738, 1.136, 7.946], [7.836, 5.424, 3.076], [5.029, 4.245, 4.102], [7.201, 5.277, 6.017], [1.55, 2.903, 5.463], [9.854, 3.288, 3.316], [2.899, 1.192, 10.462], [1.737, 1.634, 2.52], [8.335, 0.405, 2.665], [8.58, 0.83, 6.348], [4.037, 4.478, 6.232], [8.528, 7.095, 10.491], [6.487, 2.526, 7.076], [3.62, 1.933, 7.519], [0.715, 7.889, 4.414], [5.215, 8.129, 6.348], [3.622, 8.667, 3.73], [4.336, 8.414, 8.819]]}}, "run_times": ["melt and quenches on learned NEPs in LAMMPS, and an anneal on PET-MAD-S 1.6, 6 runs (122 to 128 atoms): 5,807 to 8,301 s each on 4 vCPUs (AMD EPYC).", "r²SCAN+rVV10 relaxation in VASP, 6 runs (122 to 128 atoms): 295 to 1,820 s each on 16 vCPUs (AMD EPYC, Intel Xeon).", "r²SCAN response to a field in VASP, 4 runs (123 to 128 atoms): 472 to 1,606 s each on 16 vCPUs (AMD EPYC, Intel Xeon).", "r²SCAN+rVV10 force constants in VASP, 4 runs (123 to 128 atoms): 575 to 858 s each on 16 vCPUs (AMD EPYC, Intel Xeon).", "r²SCAN+rVV10 elastic constants in VASP, 6 runs (122 to 128 atoms): 508 to 1,572 s each on 16 vCPUs (AMD EPYC, Intel Xeon).", "HSE06 levels in VASP, 4 runs (123 to 128 atoms): 90 to 171 s each on 16 vCPUs (AMD EPYC, Intel Xeon).", "r²SCAN optical spectrum in VASP, 4 runs (123 to 128 atoms): 294 to 446 s each on 16 vCPUs (AMD EPYC, Intel Xeon)."]}